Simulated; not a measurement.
{"formula": "K2NpSbO6", "space_group": "Fm-3m", "property": "relaxed structure and formation energy", "method": {"name": "r²SCAN", "program": "dft", "known_error": "On compounds of Pa to Cm in our tests, with or without rVV10, it missed over 50 measured formation enthalpies by 0.07 to 0.08 eV per atom and 147 volumes by 2.2% on average."}, "notes": ["A learned potential took the relaxation's first steps, and DFT finished it. No distortion of lower symmetry was looked for, except any that an order of spins or orbitals brings, so the crystal may be unstable against one.", "The values with spin–orbit coupling rest on a further run, with no atom moved and the spins started along c. All the others leave it out. With Pa to Cm we haven't tested the coupling's effect on the formation energy against measurement, and it can differ much between functionals and between programs.", "The hull is built from a list of measured and predicted phases of these elements, in the same method. Most of those were relaxed by a learned potential and then loosely by DFT, which in a few left the potential's cell as it was.", "In our tests the cohesive energies of Th to Cm missed by up to 1 eV per atom.", "The formation energy is relative to bcc K, α-Np, rhombohedral Sb and O₂ molecules.", "Our list of phases has no other structure of this formula, so none was compared.", "A partly filled 5f shell has several states in r²SCAN, and a calculation can end in one that is up to 0.1 eV per atom above the lowest, with another gap and another ranking of the magnetic orders.", "The moments on neptunium are the spins alone, without the orbital moment, which opposes the spin and is usually as large or larger. The real moments on neptunium, and their order, may be quite different, or they may vanish.", "Neptunium has no stable isotope, so this crystal is radioactive.", "r²SCAN can choose the wrong magnetic order, or give one to a crystal that really has none."], "caution": "Some of these results are doubtful; see the notes after them.", "values": {"formation_energy_eV_per_atom": -2.384, "energy_above_hull_meV_per_atom": 15, "cohesive_energy_eV_per_atom": 4.95, "band_gap_eV": 0.31, "gap_is_direct": false, "least_direct_gap_eV": 0.63, "density_g_per_cm3": 6.28, "volume_Å3_per_atom": 14.08, "magnetic_order": "ferromagnetic", "kind_of_order_is_decided_in_this_method": false, "net_moment_μB_per_formula_unit": 2.0, "formation_energy_with_spin_orbit_eV_per_atom": -2.397, "band_gap_with_spin_orbit_eV": 0.3, "dimensions_of_bonding": 3, "is_polar": false, "nearest_neighbours_Å": {"Sb–O": 1.99, "Np–O": 2.14, "K–O": 2.92}, "neighbours": {"K": "12 O at 2.92 Å [KO₁₂ cuboctahedron]", "Np": "6 O at 2.14 Å [NpO₆ octahedron]", "Sb": "6 O at 1.99 Å [SbO₆ octahedron]", "O": "1 Sb at 1.99 Å, 1 Np at 2.14 Å and 4 K at 2.92 Å"}, "shortest_distances_of_other_pairs_Å": {"K–Np": 3.58, "K–Sb": 3.58}, "lowest_mixture_of_other_formulas": [{"formula": "KSbO3", "space_group": "Pn-3", "share_of_atoms": 0.5, "formation_energy_eV_per_atom": -1.786, "structure_is_from": "the Materials Project"}, {"formula": "K2NpO4", "space_group": "I4/mmm", "share_of_atoms": 0.35, "formation_energy_eV_per_atom": -2.722, "structure_is_from": "the Materials Project"}, {"formula": "NpO2", "space_group": "Fm-3m", "share_of_atoms": 0.15, "formation_energy_eV_per_atom": -3.689, "structure_is_from": "the Materials Project"}], "energy_above_that_mixture_meV_per_atom": 15}, "structure": {"cell": {"a": 8.259}, "sites": [["K", "8c", 0.25, 0.25, 0.25], ["Np", "4a", 0, 0, 0], ["Sb", "4b", 0.5, 0.5, 0.5], ["O", "24e", 0.2587, 0, 0]], "relaxed_in": "r²SCAN", "before_relaxation": {"source": "a calculated one from the Alexandria database", "space_group": "Fm-3m", "cell": {"a": 8.364}, "sites": [["K", "8c", 0.25, 0.25, 0.25], ["Np", "4a", 0, 0, 0], ["Sb", "4b", 0.5, 0.5, 0.5], ["O", "24e", 0.2552, 0, 0]]}}, "notes_on_the_results": {"notes": ["Opposed spins lay about as low or lower in the rougher runs, and that order may not have been relaxed in the structure by which parallel spins then gained, so the kind of order isn't decided.", "Through its 6 O, Np shares corners with 6 Sb. Through its 6 O, Sb shares corners with 6 Np. That count leaves out K.", "A distortion to a lower symmetry strains the crystal by up to 0.4%, which is averaged out in the structure that is given.", "Both edges of the gap belong to the majority spin. The least direct gap within one spin lies at L. r²SCAN puts the filled 5f levels of neptunium too high and the empty ones too low, so the real gap may be much wider than r²SCAN's, as it was by 1.5 to 2 eV in our tests of three dioxides.", "Spin–orbit coupling changes the gap by at most a third, and on average narrows the direct gaps by under a third of the least one, so the bands are taken not to be inverted by it.", "A run with spin–orbit coupling can settle in several states, so it was started both afresh and from the saved density of a run without the coupling. The start from the density gives the values with the coupling, since it ended 19 meV per Np atom below the fresh start, which had a gap of 0.40 eV. These starts can't rule out a still lower state. Each run that read the density was on the DFT code, and its time includes a repeat of the run that saved it."]}, "run_times": {"relaxation_and_ground_state": ["The learned potential PET-OMat, first guess at the structure, which DFT may not use (10 atoms): 10 s on 4 vCPUs (Intel Xeon).", "r²SCAN single point, 7 runs: from 6 s (10 atoms, 6×6×6 k-mesh, light settings) to 31 s (10 atoms, 9×9×9 k-mesh, spin-polarised) on 4 vCPUs (Intel Xeon), summing to 2.5 min.", "r²SCAN single point, 5 runs (20 atoms, spin-polarised): from 6 s (108 k-points, light settings) to 45 s (196 k-points) on 16 vCPUs (Intel Xeon), summing to 94 s.", "r²SCAN relaxation, 4 runs (spin-polarised): from 16 s (10 atoms, 7×7×7 k-mesh, 5 steps) to 64 s (20 atoms, 196 k-points, 6 steps) on 16 vCPUs, summing to 2.9 min.", "r²SCAN single point with band energies (10 atoms, 320 k-points, bands at 103 k-points, spin-polarised): 13 s on 16 vCPUs (Intel Xeon).", "r²SCAN single point with band energies, 3 runs (10 atoms, spin-polarised): from 20 s (108 k-points, bands at 14 k-points) to 37 s (320 k-points, bands at 27 k-points) on 4 vCPUs (Intel Xeon), summing to 93 s.", "r²SCAN+SOC single point with band energies, 2 runs (10 atoms, 108 k-points): 4.2 min (bands at 14 k-points) and 4.8 min (with a search for the band edges over many further k-points) on 16 vCPUs (Intel Xeon).", "r²SCAN+SOC single point with band energies, 2 runs (10 atoms, 108 k-points): 4.8 min (bands at 14 k-points) and 12 min (with a search for the band edges over many further k-points) on 4 vCPUs (Intel Xeon).", "Together these used 5.0 vCPU-hours."]}}